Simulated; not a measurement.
{"series": "desorption of a radical, as the reaction changes (crystal: InAs; face: (001)-β2(2×4); cover of the other sites: none; other atom's group: nothing; at a surface As atom)", "what_changes": "the reaction", "about": "These values are gathered from the members' own records, and the series may have further members that aren't given here. A pair of members is compared in the methods that have both. The methods disagree on it if two put it in opposite orders, each by more than any stated margin, and it's otherwise too close to tell if one is within that margin. Signs are counted likewise. A percentage is null where the mean size is within the margin. Agreement between methods doesn't show that they're right.", "quantities": [{"quantity": "the desorption energy, in eV", "methods_and_checks": ["Plane-wave PAW DFT on slabs in the DFT code, with no zero-point terms. A learned potential proposed the structures, r²SCAN+rVV10 converged them, and any other method is a single point on those. Too few measurements were found to check this sort of step. Against the measured barrier to methyl's desorption from GaAs(001), whose face and coverage needn't be ours, r²SCAN+rVV10 was 0.37 eV too low (19% of its size). On the same structures the error was 0.26 eV (13%) in HSE06-D3(BJ), 0.36 eV (18%) in rev-vdW-DF2, 0.74 eV (38%) in RPBE. RPBE has no dispersion term, so can put a state that dispersion binds, as it does a large adsorbed molecule, far too high. The methods' agreement is therefore also counted without it."], "members": [{"member": "CH₃* → CH₃(g)", "r²SCAN+rVV10": 1.53, "HSE06-D3(BJ)": 1.66, "rev-vdW-DF2": 1.64, "RPBE": 1.29}, {"member": "Cl* → Cl(g)", "r²SCAN+rVV10": 2.05, "HSE06-D3(BJ)": 2.04, "rev-vdW-DF2": 2.12, "RPBE": 1.8}, {"member": "C₂H₅* → C₂H₅(g)", "r²SCAN+rVV10": 1.45, "HSE06-D3(BJ)": 1.58, "rev-vdW-DF2": 1.54, "RPBE": 1.08}, {"member": "H* → H(g)", "r²SCAN+rVV10": 1.96, "HSE06-D3(BJ)": 1.9, "rev-vdW-DF2": 2.01, "RPBE": 1.79}], "agreement": {"margin": 0.03, "all methods but RPBE": {"on_each_member's_sign": {"agree": 4, "disagree": 0}, "on_each_pair's_order": {"agree": 6, "disagree": 0}}, "all methods": {"on_each_member's_sign": {"agree": 4, "disagree": 0}, "on_each_pair's_order": {"agree": 5, "disagree": 0, "too_close_to_tell": 1}}, "HSE06-D3(BJ) against r²SCAN+rVV10": {"on_each_member's_sign": {"agree": 4, "disagree": 0}, "on_each_pair's_order": {"agree": 6, "disagree": 0}, "mean_difference": 0.0475, "mean_absolute_difference_as_percent_of_the_mean_size": 4.7, "mean_absolute_difference_in_changes_between_members_as_percent_of_their_mean_size": 31.8}, "rev-vdW-DF2 against r²SCAN+rVV10": {"on_each_member's_sign": {"agree": 4, "disagree": 0}, "on_each_pair's_order": {"agree": 6, "disagree": 0}, "mean_difference": 0.08, "mean_absolute_difference_as_percent_of_the_mean_size": 4.6, "mean_absolute_difference_in_changes_between_members_as_percent_of_their_mean_size": 9.0}, "RPBE against r²SCAN+rVV10": {"on_each_member's_sign": {"agree": 4, "disagree": 0}, "on_each_pair's_order": {"agree": 5, "disagree": 0, "too_close_to_tell": 1}, "mean_difference": -0.257, "mean_absolute_difference_as_percent_of_the_mean_size": 14.7, "mean_absolute_difference_in_changes_between_members_as_percent_of_their_mean_size": 27.4}}}]}